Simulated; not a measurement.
{"formula": "Mg2Cd3Se5", "space_group": "I-4m2", "property": "point defect", "of": {"defect": "Cd vacancy", "site": ["Cd", "4e", 0, 0, 0.1984]}, "method": {"name": "HSE06 supercell at one k-point, with the atoms held where r²SCAN+rVV10 left them after a search in PBEsol, and corrected for its size", "program": "VASP 6.6.1, with our DFT code for the band gap and the permittivities, and pydefect 0.10.1 for the correction", "known_error": "This sort of defect wasn't checked systematically, but donors' levels deeper than 0.1 eV were 0.3 eV from measured ones on average, and anion vacancies' 0.5 eV; it binds localised holes less deeply than our study in r²SCAN, by up to 2 eV in the widest gaps."}, "notes": ["Charges from +4 to −2 were calculated, in a supercell of 50 atoms whose images lie 9.6 Å apart. There, at one mean-value k-point, away from Γ, VASP relaxed 39 defect structures with PBEsol, and then, with r²SCAN+rVV10, the best at each charge that the defect held. A relaxation stops, often at its first step in the second functional, once it is predicted to gain under 4 meV more in the first or 8 meV in the second, and that gain is counted. One that runs out of steps may have up to 50 meV left. The size correction (after Kumagai and Oba) uses a static permittivity of 8.2 to 8.4 by axis. Of two sites it is on the one that is lowest at a charge of −2, by 0.16 eV in PBEsol. Its other charges were started only there, and on another site its levels may differ.", "VASP then ran HSE06 on six of the defect's structures and on the perfect cell, with the atoms held. Those are the states that were stable in r²SCAN or might become so, and the hybrid hasn't tested any other charge. The valence-band top is the perfect cell's highest level, moved by r²SCAN's step from its k-point to the true top, and the gap of 2.3 eV is HSE06's by our DFT code.", "At a charge of 0 or above, the vacancy's holes can bond the anions around it in many ways. So further starting structures brought those anions together, or moved one towards the empty site. The most promising new structures, if any, were also relaxed in r²SCAN+rVV10, and count where it finds them clearly lower. A still lower one isn't ruled out.", "The remaining notes are on the crystal's structure and ground state.", "The gap in r²SCAN+rVV10 is typically 20 to 30% too narrow, by our tests."], "caution": "Some of these results are doubtful; see the notes after them.", "structure": {"cell": {"a": 4.272, "c": 30.034}, "sites": [["Mg", "4e", 0, 0, 0.4008], ["Cd", "2a", 0, 0, 0], ["Cd", "4e", 0, 0, 0.1984], ["Se", "2c", 0, 0.5, 0.25], ["Se", "4f", 0, 0.5, 0.0518], ["Se", "4f", 0, 0.5, 0.6466]], "relaxed_in": "r²SCAN+rVV10", "starting_structure": "a calculated one, made by putting other elements into a structure from the Materials Project or the Crystallography Open Database and relaxing it with the learned potential PET-OMat"}, "values": {"host_band_gap_eV": 2.25, "stable_charges": [2, 0, -2], "further_charges_may_be_stable": true, "transition_levels": [{"charges": "+2/0", "above_valence_band_eV": 0.78, "below_conduction_band_eV": 1.47}, {"charges": "0/-2", "above_valence_band_eV": 1.04, "below_conduction_band_eV": 1.22}]}, "ground_state": {"method": "r²SCAN+rVV10", "program": "our DFT code", "energy_above_hull_meV_per_atom": 12, "magnetic_order": "none"}, "notes_on_the_results": {"notes": ["As the Fermi level rises through the gap, the defect's charge goes from +2 to 0, then −2. (+2/0) lies 0.78 eV above the valence-band top and 1.47 eV below the conduction-band bottom. It takes more than one electron at once, and there the charge +1 lies at most 0.78 eV higher (which is what a free hole adds to the charge of 0), so the size of any negative U isn't known. (0/−2) lies 1.04 eV above the valence-band top and 1.22 eV below the conduction-band bottom. It takes more than one electron at once, but there the charge −1 lies 0.07 eV higher, so near that a negative U isn't shown.", "Counting from the valence-band top, the study from r²SCAN+rVV10's energies, in the same gap, has (+2/−1) unsettled at 0.59 eV; (−1/−2) at 1.29 eV. That study's energy at a charge of −1 isn't plain r²SCAN's, whose self-interaction tends to spread a carrier. The trapped hole's energy is taken from its orbital, as calculated in the same structure without that carrier.", "At a charge of −2, its 4 nearest Se (at first 2.64 Å away) move about 0.25 Å inwards. At a charge of 0, its 4 nearest Se (at first 2.64 Å away) move by 0.2 to 0.7 Å inwards, and two Se have formed a bond of 2.41 Å. At a charge of +2, one Se atom nearby moves 3.3 Å, into the empty site, and then has 3 Se at 2.57 to 2.61 Å.", "With self-interaction taken out, the study in r²SCAN traps a hole 1.29 eV from the valence-band top, at a charge of −1. Methods can differ by half an eV or more on such a carrier, even on one structure.", "At a charge of +2 it has in effect become Se on Cd's site beside a vacancy of Se. No barrier to that change was calculated, so a plain vacancy may persist, with other levels. Only the nearest neighbours are listed, so longer bonds may be left out."]}, "run_times": {"this_property": ["Our DFT code, r²SCAN single point, 2 runs (10 atoms): 13 s (49 k-points) and 19 s (144 k-points) on 4 vCPUs (AMD EPYC).", "Our DFT code, r²SCAN single point with band energies, 2 runs (10 atoms, 49 k-points): 12 s (bands at 3 k-points) and 20 s (bands at 33 k-points) on 4 vCPUs (AMD EPYC).", "Our DFT code, HSE06 single point (10 atoms, 49 k-points): 53 s on 16 vCPUs (AMD EPYC).", "Our DFT code, r²SCAN single point with band energies (10 atoms, 81 k-points, bands at 4 k-points): 10 s on 4 vCPUs (Intel Xeon 6975P-C).", "Our DFT code, r²SCAN DFPT Γ-point phonons, permittivity and Born charges with their ground state (10 atoms, 81 k-points, further k-points of its own for the field's response): 3.2 min on 4 vCPUs (Intel Xeon 6975P-C).", "pydefect, finite-size charge corrections, 49 runs: 2 to 5 s each on 4 vCPUs, summing to 1.9 min.", "Its runs, timed or not, include those on the perfect crystal, and the semilocal search for the defect's structures."]}}